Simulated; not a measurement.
{"formula": "K2Ru(SO4)2·6H2O", "space_group": "P2_1/c", "property": "electric field gradients and quadrupole couplings", "method": {"name": "r²SCAN", "program": "dft", "known_error": "In our tests on 74 crystals, 83 quadrupole couplings of various elements lay typically 10% from the measured ones, and within 25% four times in five, though small ones can be far off."}, "notes": ["The gradients are for atoms at rest. Vzz is the tensor's principal value of largest size. A coupling is the size of eQVzz/h, for the isotope's tabulated quadrupole moment Q (Stone, IAEA, INDC(NDS)-0833, 2021). A site's number counts its element's sites in the structure's order.", "Our tests had no ²H. Where water or a CH₃, NH₃ or NH₄ group turns, a measured coupling is an average, and can be far smaller.", "The remaining notes are on the crystal's structure and ground state.", "The gap in r²SCAN is typically 20 to 30% too narrow, by our tests."], "values": {"sites": {"K": {"Vzz_1e21_V_per_m2": 0.73, "asymmetry": 0.43, "Vzz_axis": "at 87° to its shortest bond (to O)", "isotope": "39K", "quadrupole_coupling_size_MHz": 1.06, "highest_NQR_line_MHz": 0.548}, "Ru": {"Vzz_1e21_V_per_m2": -3.33, "asymmetry": 0.44, "isotope": "101Ru", "quadrupole_coupling_size_MHz": 37.0, "highest_NQR_line_MHz": 10.7}, "H1": {"Vzz_1e21_V_per_m2": 3.29, "asymmetry": 0.09, "isotope": "2H", "quadrupole_coupling_size_MHz": 0.228, "highest_NQR_line_MHz": 0.176}, "H2": {"Vzz_1e21_V_per_m2": 2.93, "asymmetry": 0.1, "isotope": "2H", "quadrupole_coupling_size_MHz": 0.202, "highest_NQR_line_MHz": 0.157}, "H3": {"Vzz_1e21_V_per_m2": 3.42, "asymmetry": 0.11, "isotope": "2H", "quadrupole_coupling_size_MHz": 0.236, "highest_NQR_line_MHz": 0.183}, "H4": {"Vzz_1e21_V_per_m2": 3.31, "asymmetry": 0.11, "isotope": "2H", "quadrupole_coupling_size_MHz": 0.229, "highest_NQR_line_MHz": 0.178}, "H5": {"Vzz_1e21_V_per_m2": 3.16, "asymmetry": 0.12, "isotope": "2H", "quadrupole_coupling_size_MHz": 0.219, "highest_NQR_line_MHz": 0.17}, "H6": {"Vzz_1e21_V_per_m2": 3.37, "asymmetry": 0.12, "isotope": "2H", "quadrupole_coupling_size_MHz": 0.233, "highest_NQR_line_MHz": 0.181}, "S": {"Vzz_1e21_V_per_m2": -0.65, "asymmetry": 0.58, "isotope": "33S", "quadrupole_coupling_size_MHz": 1.08, "highest_NQR_line_MHz": 0.571}, "O1": {"Vzz_1e21_V_per_m2": -11.3, "asymmetry": 0.75, "isotope": "17O", "quadrupole_coupling_size_MHz": 7.03, "highest_NQR_line_MHz": 1.94}, "O2": {"Vzz_1e21_V_per_m2": 13.7, "asymmetry": 0.08, "isotope": "17O", "quadrupole_coupling_size_MHz": 8.46, "highest_NQR_line_MHz": 2.53}, "O3": {"Vzz_1e21_V_per_m2": -12.1, "asymmetry": 0.75, "isotope": "17O", "quadrupole_coupling_size_MHz": 7.49, "highest_NQR_line_MHz": 2.06}, "O4": {"Vzz_1e21_V_per_m2": 13.4, "asymmetry": 0.09, "isotope": "17O", "quadrupole_coupling_size_MHz": 8.28, "highest_NQR_line_MHz": 2.48}, "O5": {"Vzz_1e21_V_per_m2": -12.2, "asymmetry": 0.63, "isotope": "17O", "quadrupole_coupling_size_MHz": 7.58, "highest_NQR_line_MHz": 2.13}, "O6": {"Vzz_1e21_V_per_m2": 13.5, "asymmetry": 0.09, "isotope": "17O", "quadrupole_coupling_size_MHz": 8.35, "highest_NQR_line_MHz": 2.5}, "O7": {"Vzz_1e21_V_per_m2": 13.3, "asymmetry": 0.08, "isotope": "17O", "quadrupole_coupling_size_MHz": 8.26, "highest_NQR_line_MHz": 2.47}}}, "structure": {"cell": {"a": 6.142, "b": 12.257, "c": 8.863, "beta": 104.89}, "sites": [["K", "4e", 0.3531, 0.155, 0.6422], ["Ru", "2a", 0, 0, 0], ["H", "4e", 0.0026, 0.1918, 0.8623], ["H", "4e", 0.0683, 0.6028, 0.7692], ["H", "4e", 0.0951, 0.1222, 0.2569], ["H", "4e", 0.3237, 0.0871, 0.2209], ["H", "4e", 0.3314, 0.6478, 0.5283], ["H", "4e", 0.3514, 0.559, 0.4067], ["S", "4e", 0.2714, 0.6318, 0.0843], ["O", "4e", 0.041, 0.1186, 0.832], ["O", "4e", 0.0486, 0.6705, 0.1004], ["O", "4e", 0.1706, 0.1136, 0.1728], ["O", "4e", 0.2441, 0.57, 0.9375], ["O", "4e", 0.3173, 0.5688, 0.508], ["O", "4e", 0.379, 0.5599, 0.2173], ["O", "4e", 0.4217, 0.727, 0.085]], "relaxed_in": "r²SCAN", "starting_structure": "a calculated one from the Materials Project"}, "ground_state": {"method": "r²SCAN", "program": "dft", "energy_above_hull_meV_per_atom": 27, "magnetic_order": "none"}, "run_times": {"this_property": ["r²SCAN single point with electric field gradients (62 atoms, 72 k-points): 23 s on 16 vCPUs (AMD EPYC)."]}}